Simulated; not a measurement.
{"formula": "LaY4Sb5", "space_group": "Immm", "property": "optical response and colour of a metal", "method": {"name": "r²SCAN+rVV10", "program": "dft", "known_error": "In our tests on 21 metals, its reflectance near 633 nm missed the measured one by 4 percentage points in the median, but by 19 to 28 in copper, TiN and AuAl₂, and in an earlier test by 38 in VN."}, "notes": ["The spectrum is that of independent particles, without local fields or spin–orbit coupling. The free electrons' damping isn't calculated, but taken as 0.1 eV. The transitions between bands are smeared by 0.1 eV, and their lifetimes, which would smooth peaks and dips, are left out.", "A reflectance is a flat surface's at normal incidence, and the colour is that of its mirror reflection in daylight. They and ε are means over polarisations. The film is free-standing and has that mean ε, and the sunlight is AM1.5G. The sphere is far smaller than the wavelength, and a value for a range is a mean over photon energy.", "r²SCAN+rVV10 misplaces the f levels of La, so the transitions from or to them are unreliable.", "The lowest plasmon is taken as the first energy at which ε₁ rises through zero with an ε₂ under 2, or under 5 if that zero is sharp. The strongest peak of energy loss can lie far higher. Over 8 eV ε₁ often grazes zero, so the plasmon can be many eV wide, and another zero could have counted. Its energy hasn't been tested against measurement."], "structure": {"cell": {"a": 4.42, "b": 6.263, "c": 22.107}, "sites": [["La", "2a", 0, 0, 0], ["Y", "4i", 0, 0, 0.2026], ["Y", "4i", 0, 0, 0.3993], ["Sb", "2d", 0.5, 0, 0.5], ["Sb", "4j", 0.5, 0, 0.1051], ["Sb", "4j", 0.5, 0, 0.3007]], "relaxed_in": "r²SCAN+rVV10", "starting_structure": "a calculated one from the Alexandria database"}, "values": {"unscreened_plasma_energy_of_free_electrons_eV": 1.95, "polarisation_of_plasmon_and_onset": "none, as they are those of the mean ε", "lowest_plasmon_eV": 14.67, "interband_onset_eV": null, "reflectance_percent": {"450 nm": 38, "550 nm": 39, "633 nm": 39, "650 nm": 39}, "permittivity_at_633_nm": {"ε1": 8.8, "ε2": 11}, "interband_ε2": {"0.5 eV": 1.3, "0.75 eV": 2.6, "1 eV": 10, "1.25 eV": 15, "1.5 eV": 13, "2 eV": 11, "3 eV": 11, "5 eV": 10}, "colour_CIELAB": {"L*": 68, "a*": 0, "b*": 1, "C*": 1}, "sunlight_absorbed_by_an_opaque_piece_percent": 60, "daylight_through_a_10_nm_film_percent": 36, "width_of_hyperbolic_range_eV": 0.0, "absorption_of_a_small_sphere_in_water_um2_per_um3": {"400 to 700 nm": 12, "700 to 1350 nm": 4.6}, "mean_interband_ε2_from_800_to_2500_nm": 9.0}, "ground_state": {"method": "r²SCAN+rVV10", "program": "dft", "energy_above_hull_meV_per_atom": 13, "magnetic_order": "none"}, "notes_on_the_results": {"notes": ["The free electrons' plasma energy is 1.95 eV (2.0 along a, 2.0 along b and 1.9 along c). The mean ε₁ first rises through zero at 0.48 eV, but with an ε₂ of 4.9 that is too damped to count as a plasmon. With such a loss a zero counts only if its width is under a fifth of its energy, and this one's width is 0.12 eV, which depends on the assumed damping. The lowest zero that is sharp, or has little loss, is the plasmon at 14.67 eV.", "Up to 8 eV, the mean ε₂ of the transitions between bands has local peaks of 15 at 1.2 eV and 7.5 at 6.9 eV. It is already over 1 at 0.3 eV, the lowest energy that is looked at, so no onset is given. A clear window, in which it stays under 1 just above the plasmon, is looked for only where the plasmon lies under 5 eV.", "The absorption of a small sphere of it in water has no strong, clear peak between 0.5 and 5 eV, but rises to 48 μm² per μm³ by 5 eV. The sphere's plasmon needs ε₁ near −3.5 and a small ε₂.", "From 4.88 eV to 4.94 eV, ε₁ is negative for one polarisation and positive for another. But to count as hyperbolic it has to be larger in size than ε₂ in both, and no such range is 0.05 eV wide. Within that stretch it comes nearest at 4.92 eV, where ε is 0.03 + 10i along a, 0.30 + 11i along b and −0.20 + 10i along c."]}, "run_times": {"this_property": ["r²SCAN+rVV10 single point with independent-particle optics (10 atoms, 240 k-points, 120-point k-mesh for the optics, 182 bands, k·p interpolation between the k-points): 47 s on 16 vCPUs (AMD EPYC)."]}}